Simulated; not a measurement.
{"formula": "LiTaO3", "space_group": "R3c", "property": "the gap in a hybrid made for molecules, with unscreened exchange at long range", "method": {"name": "a long-range corrected hybrid, starting from the crystal as relaxed in r²SCAN", "program": "dft", "settings": {"hybrid": "LC-wPBE"}, "run_in": "LC-ωPBE", "as_run": ["The DFT code calculated the crystal as relaxed in r²SCAN, with no atom moved, in LC-ωPBE, which has no exact exchange at short range and 100% at long range, on PBE."], "in_general": "CAM-B3LYP (Yanai et al., 2004) and LC-ωPBE (Vydrov and Scuseria, 2006) lack a crystal's screening. Spin–orbit coupling and zero-point motion are left out. Allowing for those, in our tests CAM-B3LYP's gaps were 1 to 3 eV too wide in semiconductors and main-group oxides, and LC-ωPBE's 4 to 5, reaching 5 and 7 with partly filled d shells. CAM-B3LYP was within about 1 eV in alkali halides and alkaline-earth fluorides. The DFT code gives the levels and the moments. Our own scripts find the band edges, taking levels between the k-mesh's points from a like hybrid of shorter range."}, "notes": ["The DFT code calculated the crystal as relaxed in r²SCAN, with no atom moved, in LC-ωPBE, which has no exact exchange at short range and 100% at long range, on PBE."], "values": {"band_gap_by_LC-ωPBE_in_eV": 10.95}, "structure": {"cell": {"a": 5.136, "c": 13.8}, "sites": [["Li", "6a", 0, 0, 0], ["Ta", "6a", 0, 0, 0.2168], ["O", "18b", 0.0471, 0.3437, 0.2856]], "relaxed_in": "r²SCAN", "starting_structure": "a measured one from the Crystallography Open Database"}, "notes_on_the_results": {"notes": ["Band gap (LC-ωPBE): 10.95 eV, indirect, from a point near k = (0.01, 0.03, 0.47) to Γ. At their nearest, the two edges' k-points lie 0.22 Å⁻¹ apart. The least direct gap is 10.97 eV, at Γ. r²SCAN's own gap is 4.36 eV, and its least direct gap is 4.39 eV. Here k is in the reciprocal axes of the conventional cell."]}, "run_times": {"this_calculation": ["LC-ωPBE single point (10 atoms, 4×4×4 k-mesh): 9 s on 16 vCPUs (AMD EPYC).", "The DFT code, double-range-separated hybrid single point with band energies (10 atoms, 4×4×4 k-mesh, bands at 3 k-points): 14 s on 16 vCPUs (AMD EPYC).", "Together these used 6.1 vCPU-minutes."]}}